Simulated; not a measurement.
{"case": "Ge in place of Si at the interface of Ti₅Si₃(10-11) on Si(001)", "method": "The results below are calculated by density functional theory, and not measured. Each follows the name of its functional. The learned potential PET-MAD relaxed 276 starting structures. From its lowest, r²SCAN in our DFT code (PAW, 500 eV, Gaussian smearing of 0.1 eV) relaxed 26 to 0.02 eV/Å on a shifted 3×3 k-mesh, and gave the listed sites' values on 6×6. The slab has a dipole correction. Its two ends are held, at the distance that PET-MAD's relaxation or else the clean cell gave, unless r²SCAN's stress across it was over 0.3 GPa and so reset that. HSE06, also in our DFT code, ran on the whole cell at r²SCAN's structures. Its value is its difference from r²SCAN on 4×4, added to r²SCAN's. Taking that on 3×3 instead moves the energies and shifts that are given by up to 0.01 eV. For 4 of HSE06's sites our DFT code warned that a state with a gap or unpaired electrons might lie lower, which wasn't pursued. Band edges are the bulk crystal's in the same functional, placed in the cell by the potential at its atoms. For the lower density, only each region's lowest site, and any undistorted rival of a distorted one, were relaxed again by r²SCAN in a wider cell, with spin where they had it and values on 3×3. The meshes leave a change of under about 0.03 eV between the densities unresolved. A site has spin only where a moment is given. Nothing has spin–orbit coupling.", "check_against_measurements": "This method failed its check against measurements: r²SCAN missed 14 segregation and partition energies at silicides and germanides by 0.46 eV (root mean square), against 0.28 eV for guessing zero, though nearly all of those rest on one study each and about half weren't at equilibrium. Its shifts at the lowest site missed 22 measured changes in the effective barrier, mostly at unknown densities of dopant, by 0.26 eV, against 0.29 eV for guessing no change, and had the right sign for only 11 of the 15 that were 0.1 eV or more. No measurement tested the segregation energy from the semiconductor's interior, which site is lowest, the barriers themselves, or any value in HSE06 or at the lower density.", "numerical_checks": "In 24 cases at contacts, r²SCAN single points in VASP came within 0.08 eV of our DFT code's for one segregation energy each and any shift, and a finer k-mesh moved those by up to 0.04 eV. A longer search found no lower site for that energy but for a form of Se in Si that only a dense sheet can take. A slab thinner by a fifth moved four dopants' energies at one contact by up to 0.07 eV from the semiconductor's interior and 0.13 eV from the metal's.", "limits": "This is one ordered interface at 0 K, with one dopant atom in each cell. It has no steps, dislocations, vacancies, clusters or second phases, which can dominate a real sample, and nothing tests whether so much of the dopant would dissolve.", "interface": "Calculated figures here are r²SCAN's, unless another method is named. Ti₅Si₃ (Mn₅Si₃ type, space group P6_3/mcm, with a = 7.45 and c = 5.11 Å before straining) is laid with its (10-11) face on Si(001), and its [1 0 −1 −2] direction along the semiconductor's [1 1 0]. The semiconductor has r²SCAN's own lattice, and the contact is strained to fit it, by −6.4% along that direction and +3.4% across it. That leaves it under a mean compression of 4.1 GPa, which a relaxed film lacks. That stress raises a dopant's energy inside the contact by about 0.13 eV for each 5 Å³ that it adds, and does the opposite for one that shrinks the crystal. This orientation was picked because it fits a small cell, and needn't be the one in which a real film grows. The Si ends in a plane of 4 Si. The next plane has 2 Si and 2 Ti, and the one over it 1 Si. At the interface, 3 Si and 1 Ti lie off the contact's own sites, and are counted with it. The bonds from the semiconductor to the contact, up to 1.2 times the sum of the covalent radii, are 17 Si–Ti of 2.58 to 3.21 Å and 6 Si–Si of 2.39 to 2.49 Å. The slab has 29 Å of the semiconductor under 17 Å of the contact. The contact's far face is held on the strained crystal's sites, and is bare. The clean slab is calculated without spin, though r²SCAN would give the contact moments of up to 0.5 μB an atom. Hydrogen closes every bond of the semiconductor's far face. The learned potential PET-MAD searched over where each crystal ends and how the two lie, with single atoms of Ti and Si added or removed, and r²SCAN relaxed 10 of its lowest structures. The lowest of those was taken. Short anneals with that potential then found no lower arrangement of the same atoms. The search may have missed a lower structure, and kept only abrupt ones, so any mixing or further reaction of the two crystals is left out. The structure wasn't compared with a measured one.", "definitions": "The segregation energy is that of the cell with Ge on the lowest site found at the interface, less that with it on the lowest found in one side's interior, both in place of Si. It is negative where the dopant prefers the interface, which reaches from about 3.8 Å under the boundary to 3.6 Å over it. The boundary is the height at which Si, below, meets Ti₅Si₃. The energies in sites count from that lowest site at the interface. Every cell is neutral and has one dopant, so in an interior too the dopants form a sheet. Its carriers can pass to the other side, 1 to 2 nm away, so that reference isn't a bulk crystal's at a set Fermi level. The shift is the doped cell's barrier for electrons less the clean cell's, from the electrostatic potential at the deep atoms of each side, so that it includes any band bending in the first 1 to 2 nm. The barrier for holes changes by as much the other way. A barrier lies between the Fermi level and a band edge of bulk Si, and is negative where the Fermi level is in that band. Ge was also tried in place of Ti or as an interstitial, with DFT only where the potential put that near the lowest. Sites that replace different atoms are compared at the chemical potentials that the crystals Si and Ti₅Si₃ set.", "warnings": ["Some of these results are doubtful; see the notes after them."], "dopant_density_in_1e14_per_cm2": 1.69, "segregation_energy_eV": {"from the interior of Si": {"r2SCAN": -0.03, "HSE06": -0.04}, "from the interior of Ti₅Si₃": {"r2SCAN": -0.17, "HSE06": -0.2}}, "electron_barrier_shift_eV": {"r2SCAN": -0.01, "HSE06": -0.02}, "lowest_site_at_the_interface": {"relaxed_in": "r2SCAN", "place": "the third atomic layer of Si", "sort": "in place of Si", "height_over_the_boundary_A": -3.0, "neighbours": "4 Si at 2.42 to 2.47 Å and 1 Ti at 3.14 Å", "replaces_atom": 79}, "partition_energy_eV": {"inside Ti₅Si₃ less inside Si": {"r2SCAN": 0.13, "HSE06": 0.16}}, "barriers_eV": {"r2SCAN": {"clean": {"for electrons": 0.11, "for holes": 0.67}, "doped": {"for electrons": 0.1, "for holes": 0.68}}, "HSE06": {"clean": {"for electrons": 0.19, "for holes": 0.96}, "doped": {"for electrons": 0.17, "for holes": 0.98}}}, "at_a_lower_density_in_r2SCAN": {"dopant_density_in_1e14_per_cm2": 0.56, "segregation_energy_eV": {"from the interior of Si": -0.03, "from the interior of Ti₅Si₃": -0.17}, "electron_barrier_shift_eV": 0.0, "neighbours_at_the_interface": "4 Si at 2.42 to 2.47 Å and 1 Ti at 3.13 Å"}, "sites": [{"relaxed_in": "r2SCAN", "place": "the interior of Si", "sort": "in place of Si", "height_over_the_boundary_A": -15.4, "neighbours": "4 Si at 2.39 Å", "replaces_atom": 43, "counts_as_the_interface": false, "energy_eV": {"r2SCAN": 0.03, "HSE06": 0.04}}, {"relaxed_in": "r2SCAN", "place": "the seventh atomic layer of Si", "sort": "in place of Si", "height_over_the_boundary_A": -8.6, "neighbours": "4 Si at 2.39 to 2.40 Å", "replaces_atom": 48, "counts_as_the_interface": false, "energy_eV": {"r2SCAN": 0.03}}, {"relaxed_in": "r2SCAN", "place": "the third atomic layer of Si", "sort": "in place of Si", "height_over_the_boundary_A": -3.1, "neighbours": "4 Si at 2.38 to 2.41 Å", "replaces_atom": 95, "counts_as_the_interface": true, "energy_eV": {"r2SCAN": 0.03}, "electron_barrier_shift_eV": {"r2SCAN": 0.0}}, {"relaxed_in": "r2SCAN", "place": "the third atomic layer of Si", "sort": "in place of Si", "height_over_the_boundary_A": -3.0, "neighbours": "4 Si at 2.42 to 2.47 Å and 1 Ti at 3.14 Å", "replaces_atom": 79, "counts_as_the_interface": true, "energy_eV": {"r2SCAN": 0.0, "HSE06": 0.0}, "electron_barrier_shift_eV": {"r2SCAN": -0.01, "HSE06": -0.02}}, {"relaxed_in": "r2SCAN", "place": "the second atomic layer of Si", "sort": "in place of Si", "height_over_the_boundary_A": -1.8, "neighbours": "4 Si at 2.38 to 2.59 Å and 2 Ti at 2.81 to 2.85 Å", "replaces_atom": 96, "counts_as_the_interface": true, "energy_eV": {"r2SCAN": 0.05}, "electron_barrier_shift_eV": {"r2SCAN": -0.03}}, {"relaxed_in": "r2SCAN", "place": "the second atomic layer of Si", "sort": "in place of Si", "height_over_the_boundary_A": -1.8, "neighbours": "4 Si at 2.39 to 2.47 Å", "replaces_atom": 80, "counts_as_the_interface": true, "energy_eV": {"r2SCAN": 0.03, "HSE06": 0.04}, "electron_barrier_shift_eV": {"r2SCAN": 0.0, "HSE06": 0.0}}, {"relaxed_in": "r2SCAN", "place": "the first atomic layer of Si", "sort": "in place of Si", "height_over_the_boundary_A": -0.2, "neighbours": "3 Si at 2.46 to 2.49 Å and 4 Ti at 2.76 to 3.13 Å", "replaces_atom": 91, "counts_as_the_interface": true, "energy_eV": {"r2SCAN": 0.05}, "electron_barrier_shift_eV": {"r2SCAN": 0.0}}, {"relaxed_in": "r2SCAN", "place": "the interior of Ti₅Si₃", "sort": "in place of Si", "height_over_the_boundary_A": 9.0, "neighbours": "9 Ti at 2.56 to 2.74 Å", "replaces_atom": 133, "counts_as_the_interface": false, "energy_eV": {"r2SCAN": 0.17}}, {"relaxed_in": "r2SCAN", "place": "the interior of Ti₅Si₃", "sort": "in place of Si", "height_over_the_boundary_A": 9.3, "neighbours": "9 Ti at 2.52 to 2.83 Å", "replaces_atom": 130, "counts_as_the_interface": false, "energy_eV": {"r2SCAN": 0.17, "HSE06": 0.2}}], "change_in_an_electrons_potential_energy": {"about": "In r²SCAN, with the dopant on that lowest site: the median over the other atoms in slices of 4 Å, against the deep atoms of Si.", "height_over_the_boundary_A": [-29, -26, -22, -18, -14, -10, -6, -2, 2, 6, 10, 14, 17], "eV": [0.0, 0.0, 0.0, 0.0, 0.0, 0.0, 0.0, 0.01, 0.01, 0.01, 0.01, 0.01, 0.01]}, "structures": {"about": "Cartesian positions in Å, both relaxed in r²SCAN. The doped one has the lowest site at the interface, and began from PET-MAD's relaxed structure. Atoms count from 1.", "cell": [[-7.6993, 0.0, 0.0], [-3.8496, -7.6993, 0.0], [0.0, 0.0, 60.6858]], "boundary_z": 36.78, "held_atoms": [1, 2, 9, 10, 17, 18, 25, 26, 33, 34, 35, 36, 37, 38, 39, 40, 152, 154, 155, 156, 158, 159, 161, 163, 165, 166], "clean": ["Si -7.370 -7.690 7.873", "Si -7.718 -5.765 9.159", "Si -1.939 -1.915 10.518", "Si -5.753 -7.689 11.878", "Si -7.678 -3.839 13.238", "Si -7.681 -1.914 14.599", "Si -5.756 -5.763 15.960", "Si -5.756 -3.838 17.322", "Si -11.220 -7.690 7.873", "Si -3.869 -5.765 9.159", "Si -5.789 -1.915 10.518", "Si -9.603 -7.689 11.878", "Si -3.828 -3.839 13.238", "Si -3.831 -1.914 14.599", "Si -9.606 -5.763 15.961", "Si -9.606 -3.838 17.322", "Si -3.521 -3.840 7.874", "Si -3.868 -1.915 9.159", "Si -9.639 -5.764 10.518", "Si -9.603 -3.839 11.878", "Si -7.678 -7.688 13.239", "Si -7.681 -5.763 14.599", "Si -1.906 -1.913 15.960", "Si -5.756 -7.688 17.321", "Si -7.371 -3.841 7.873", "Si -7.718 -1.916 9.159", "Si -5.789 -5.764 10.518", "Si -5.753 -3.839 11.878", "Si -11.527 -7.688 13.239", "Si -3.831 -5.763 14.599", "Si -5.756 -1.914 15.960", "Si -9.606 -7.688 17.321", "H -5.897 -7.689 7.670", "H -7.937 -7.690 6.500", "H -9.746 -7.690 7.671", "H -4.087 -7.690 6.500", "H -4.086 -3.840 6.500", "H -2.047 -3.840 7.672", "H -7.940 -3.840 6.501", "H -5.898 -3.841 7.667", "Si -11.531 -7.687 18.682", "Si -3.832 -5.763 20.044", "Si -5.756 -1.911 21.406", "Si -9.607 -7.686 22.770", "Si -3.833 -3.837 24.127", "Si -3.832 -1.915 25.490", "Si -9.604 -5.758 26.847", "Si -9.605 -3.844 28.222", "Si -3.832 0.004 29.569", "Si -7.681 -7.687 18.682", "Si -7.682 -5.763 20.044", "Si -1.907 -1.912 21.405", "Si -5.757 -7.686 22.766", "Si -7.681 -3.836 24.124", "Si -7.684 -1.913 25.487", "Si -5.759 -5.756 26.855", "Si -5.761 -3.826 28.216", "Si -11.532 -7.679 29.554", "Si -7.681 -3.837 18.683", "Si -7.681 -1.912 20.044", "Si -5.757 -5.762 21.404", "Si -5.757 -3.837 22.764", "Si -11.534 -7.685 24.130", "Si -3.834 -5.759 25.492", "Si -5.760 -1.909 26.847", "Si -9.603 -7.681 28.204", "Si -3.837 -3.831 29.579", "Si -3.831 -3.837 18.683", "Si -3.832 -1.912 20.044", "Si -9.606 -5.763 21.406", "Si -9.607 -3.837 22.765", "Si -7.680 -7.686 24.131", "Si -7.680 -5.757 25.487", "Si -1.907 -1.920 26.852", "Si -5.761 -7.692 28.203", "Si -7.680 -3.838 29.588", "Si -7.665 -5.782 30.936", "Si -1.887 -1.881 32.311", "Si -5.769 -7.688 33.749", "Si -7.726 -3.942 35.062", "Si -5.734 -5.123 37.230", "Si -3.861 -5.765 30.925", "Si -5.767 -1.954 32.287", "Si -9.619 -7.684 33.563", "Si -3.773 -3.798 34.903", "Si -3.862 -1.908 36.315", "Si -3.823 -1.909 30.950", "Si -9.620 -5.745 32.238", "Si -9.561 -3.831 33.591", "Si -7.807 -7.612 35.041", "Si -7.991 -5.769 36.622", "Si -1.600 -2.732 38.166", "Si -7.683 -1.887 30.923", "Si -5.757 -5.772 32.342", "Si -5.783 -3.856 33.695", "Si -11.439 -7.677 35.043", "Si -3.586 -5.655 36.329", "Si -5.710 -2.749 37.580", "Ti -5.923 -0.002 37.319", "Ti -9.838 -5.204 38.620", "Si -4.280 -6.632 38.507", "Ti -6.950 -1.699 39.650", "Ti -6.977 -6.441 39.065", "Ti -3.228 -0.216 41.401", "Ti -7.066 -3.207 42.007", "Ti -2.264 -3.077 40.800", "Ti -5.111 -4.234 39.651", "Ti -6.117 -0.516 42.637", "Ti -3.976 -6.638 40.978", "Ti -8.840 -5.607 41.675", "Ti -3.879 -1.599 38.871", "Si -0.881 -1.214 42.049", "Si -7.761 -4.123 39.729", "Si -4.737 -2.297 41.264", "Si -1.609 -0.748 39.568", "Si -6.208 -5.552 41.608", "Si -9.262 -7.418 39.976", "Ti -3.197 -1.780 43.369", "Ti -4.127 -4.504 42.767", "Si -9.357 -3.813 43.352", "Ti -1.945 -0.217 36.853", "Si -7.708 -2.027 36.468", "Ti -7.048 -4.778 44.050", "Ti -3.245 -3.266 45.381", "Ti -7.099 -6.269 46.092", "Ti -10.037 -6.040 44.738", "Ti -5.265 -7.104 43.707", "Ti -7.967 -1.995 44.687", "Ti -5.052 -0.915 45.738", "Si -8.615 -4.232 46.104", "Si -7.943 -7.121 43.739", "Si -4.775 -5.297 45.359", "Si -2.352 -0.915 45.738", "Si -5.540 -2.733 44.109", "Ti -6.177 -3.502 46.712", "Ti -3.204 -0.066 48.112", "Ti -3.201 -4.760 47.406", "Ti -3.249 -6.252 49.436", "Ti -3.257 -1.567 50.138", "Ti -6.177 -1.327 48.790", "Ti -1.412 -2.411 47.751", "Ti -6.168 -6.483 50.765", "Ti -7.968 -5.000 48.722", "Ti -5.061 -3.911 49.795", "Ti -4.130 -7.517 46.783", "Si -8.611 -7.218 50.159", "Si -4.097 -2.416 47.760", "Si -0.926 -0.597 49.405", "Si -9.385 -6.795 47.373", "Si -2.343 -3.908 49.772", "Si -5.530 -5.725 48.144", "Ti -3.197 -3.067 52.125", "Ti -7.042 -0.075 51.419", "Ti -7.083 -1.555 53.446", "Ti -3.233 -4.564 54.147", "Ti -6.163 -4.317 52.818", "Ti -9.083 -5.424 51.832", "Ti -4.117 -0.304 52.753", "Ti -5.032 -6.909 53.796", "Ti -7.941 -2.830 50.830", "Si -4.757 -2.530 54.186", "Si -4.082 -5.433 51.849", "Si -8.607 -3.589 53.407", "Si -5.518 -2.109 51.457", "Si -10.039 -6.909 53.796", "Si -1.673 -1.033 52.164"], "doped": ["Si -7.370 -7.690 7.820", "Si -7.718 -5.765 9.106", "Si -1.939 -1.915 10.466", "Si -5.753 -7.689 11.826", "Si -7.678 -3.839 13.187", "Si -7.681 -1.914 14.549", "Si -5.757 -5.763 15.911", "Si -5.757 -3.838 17.273", "Si -11.220 -7.690 7.820", "Si -3.869 -5.765 9.105", "Si -5.789 -1.915 10.466", "Si -9.603 -7.689 11.826", "Si -3.829 -3.839 13.187", "Si -3.832 -1.914 14.549", "Si -9.606 -5.763 15.911", "Si -9.607 -3.838 17.273", "Si -3.521 -3.840 7.820", "Si -3.868 -1.915 9.106", "Si -9.639 -5.764 10.465", "Si -9.603 -3.840 11.826", "Si -7.678 -7.689 13.187", "Si -7.681 -5.764 14.549", "Si -1.907 -1.913 15.911", "Si -5.757 -7.688 17.272", "Si -7.371 -3.841 7.819", "Si -7.718 -1.916 9.105", "Si -5.789 -5.764 10.466", "Si -5.753 -3.839 11.826", "Si -11.528 -7.688 13.188", "Si -3.832 -5.763 14.549", "Si -5.757 -1.914 15.911", "Si -9.607 -7.688 17.272", "H -5.897 -7.689 7.617", "H -7.937 -7.690 6.447", "H -9.746 -7.690 7.617", "H -4.087 -7.690 6.447", "H -4.086 -3.840 6.447", "H -2.047 -3.840 7.619", "H -7.940 -3.840 6.448", "H -5.898 -3.841 7.614", "Si -11.532 -7.687 18.635", "Si -3.833 -5.763 19.996", "Si -5.758 -1.911 21.359", "Si -9.608 -7.686 22.722", "Si -3.835 -3.837 24.083", "Si -3.835 -1.913 25.445", "Si -9.606 -5.758 26.805", "Si -9.608 -3.840 28.175", "Si -3.834 0.005 29.533", "Si -7.682 -7.687 18.634", "Si -7.683 -5.762 19.996", "Si -1.909 -1.912 21.359", "Si -5.759 -7.686 22.720", "Si -7.683 -3.835 24.080", "Si -7.686 -1.911 25.443", "Si -5.762 -5.758 26.810", "Si -5.764 -3.828 28.168", "Si -11.536 -7.677 29.518", "Si -7.682 -3.837 18.635", "Si -7.683 -1.912 19.997", "Si -5.758 -5.762 21.358", "Si -5.758 -3.837 22.719", "Si -11.535 -7.684 24.083", "Si -3.836 -5.760 25.447", "Si -5.762 -1.907 26.804", "Si -9.606 -7.680 28.166", "Si -3.841 -3.829 29.531", "Si -3.832 -3.837 18.635", "Si -3.833 -1.912 19.996", "Si -9.608 -5.762 21.359", "Si -9.609 -3.837 22.721", "Si -7.683 -7.686 24.084", "Si -7.682 -5.758 25.443", "Si -1.910 -1.917 26.807", "Si -5.763 -7.691 28.164", "Si -7.682 -3.836 29.540", "Si -7.672 -5.774 30.895", "Si -1.891 -1.914 32.256", "Ge -5.775 -7.686 33.717", "Si -7.731 -3.941 35.043", "Si -5.735 -5.127 37.220", "Si -3.860 -5.758 30.883", "Si -5.770 -1.950 32.259", "Si -9.623 -7.679 33.531", "Si -3.776 -3.796 34.887", "Si -3.873 -1.908 36.306", "Si -3.832 -1.913 30.909", "Si -9.624 -5.744 32.204", "Si -9.566 -3.838 33.568", "Si -7.850 -7.610 35.050", "Si -8.000 -5.762 36.616", "Si -1.595 -2.731 38.162", "Si -7.680 -1.891 30.883", "Si -5.761 -5.735 32.289", "Si -5.786 -3.845 33.674", "Si -11.408 -7.672 35.047", "Si -3.577 -5.648 36.326", "Si -5.715 -2.752 37.576", "Ti -5.921 -0.006 37.327", "Ti -9.841 -5.202 38.618", "Si -4.283 -6.633 38.498", "Ti -6.949 -1.702 39.652", "Ti -6.978 -6.444 39.057", "Ti -3.228 -0.218 41.398", "Ti -7.065 -3.209 42.004", "Ti -2.263 -3.080 40.797", "Ti -5.113 -4.236 39.645", "Ti -6.116 -0.518 42.633", "Ti -3.976 -6.642 40.969", "Ti -8.838 -5.609 41.673", "Ti -3.878 -1.605 38.865", "Si -0.880 -1.216 42.045", "Si -7.760 -4.125 39.726", "Si -4.736 -2.300 41.260", "Si -1.609 -0.750 39.563", "Si -6.207 -5.554 41.604", "Si -9.259 -7.420 39.974", "Ti -3.196 -1.782 43.366", "Ti -4.126 -4.507 42.763", "Si -9.357 -3.815 43.349", "Ti -1.950 -0.223 36.848", "Si -7.709 -2.026 36.455", "Ti -7.047 -4.780 44.047", "Ti -3.245 -3.267 45.379", "Ti -7.099 -6.270 46.090", "Ti -10.036 -6.041 44.736", "Ti -5.264 -7.106 43.703", "Ti -7.967 -1.997 44.684", "Ti -5.052 -0.917 45.737", "Si -8.615 -4.233 46.101", "Si -7.943 -7.124 43.737", "Si -4.774 -5.299 45.355", "Si -2.352 -0.916 45.735", "Si -5.540 -2.735 44.106", "Ti -6.177 -3.504 46.710", "Ti -3.204 -0.067 48.110", "Ti -3.201 -4.762 47.403", "Ti -3.248 -6.253 49.435", "Ti -3.257 -1.568 50.137", "Ti -6.177 -1.328 48.789", "Ti -1.411 -2.412 47.749", "Ti -6.168 -6.484 50.764", "Ti -7.968 -5.001 48.721", "Ti -5.061 -3.912 49.794", "Ti -4.130 -7.518 46.781", "Si -8.611 -7.219 50.158", "Si -4.097 -2.418 47.758", "Si -0.925 -0.597 49.403", "Si -9.385 -6.796 47.371", "Si -2.342 -3.908 49.771", "Si -5.530 -5.726 48.143", "Ti -3.197 -3.067 52.125", "Ti -7.042 -0.076 51.418", "Ti -7.083 -1.555 53.446", "Ti -3.233 -4.564 54.147", "Ti -6.163 -4.317 52.818", "Ti -9.082 -5.424 51.831", "Ti -4.117 -0.304 52.753", "Ti -5.032 -6.909 53.796", "Ti -7.941 -2.830 50.829", "Si -4.757 -2.530 54.186", "Si -4.082 -5.433 51.848", "Si -8.607 -3.589 53.407", "Si -5.517 -2.109 51.456", "Si -10.039 -6.909 53.796", "Si -1.673 -1.033 52.164"]}, "notes_on_the_results": {"warnings": ["In r²SCAN the fit leaves Ti₅Si₃ under a mean pressure of 4.1 GPa, which can move a misfitting dopant's energy there by tenths of an eV from a relaxed film's."]}, "run_times": ["r²SCAN relaxation in our DFT code, 27 runs (166 to 167 atoms): 210 to 384 s each on 16 vCPUs (AMD EPYC).", "search of the dopant's sites with the learned potential PET-MAD (166 atoms): 534 s on 16 vCPUs (Intel Xeon).", "r²SCAN single point in our DFT code, 26 runs (2 to 166 atoms): 3 to 737 s each on 16 vCPUs (AMD EPYC).", "HSE06 single point in our DFT code, 5 runs (166 atoms): 496 to 771 s each on 60 vCPUs (AMD EPYC, Intel Xeon).", "HSE06 single point in our DFT code, 5 runs (166 atoms): 359 to 487 s each on 32 vCPUs (AMD EPYC).", "r²SCAN relaxation in our DFT code, 4 runs (498 atoms): 756 to 892 s each on 32 vCPUs (AMD EPYC).", "r²SCAN single point in our DFT code, 4 runs (498 atoms): 583 to 1,001 s each on 60 vCPUs (AMD EPYC, Intel Xeon).", "run in our DFT code that needed a larger machine (498 atoms): 863 s on 60 vCPUs (Intel Xeon).", "r²SCAN band edges of a bulk crystal in our DFT code, 2 runs (2 atoms): 5 s each on 16 vCPUs (AMD EPYC).", "HSE06 band edges of a bulk crystal in our DFT code (2 atoms): 7 s on 16 vCPUs (AMD EPYC)."]}